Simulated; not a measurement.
{"formula": "Ca2PdSnO6", "space_group": "P2_1/c", "property": "Mössbauer parameters", "of": {"nucleus": "119Sn"}, "method": {"name": "r²SCAN", "program": "dft", "known_error": "In our tests its isomer shifts missed 27 measured ones by 0.12 mm/s on average, and its splittings were typically a quarter off, and too large for tin(II)."}, "notes": ["The parameters are for atoms at rest. Velocities are for the γ ray of 23.87 keV. The splitting has the sign of eQVzz, for the excited level's tabulated quadrupole moment Q of −132 mb (Stone, IAEA, INDC(NDS)-0833, 2021).", "The isomer shift is against CaSnO₃ or SnO₂, from the density at the nucleus by a straight line that is fitted to the measured shifts of 27 sites. How well it ranks similar crystals hasn't been tested.", "Spin–orbit coupling is left out, which can move the gradients at and beside Sn. In our tests it moved some heavy elements' by next to nothing, and Bi's in Bi₂Se₃ by over half.", "The remaining notes are on the crystal's structure and ground state.", "The gap of an oxide of Zn, Cd, In or tetravalent Sn in r²SCAN is often half the real one."], "structure": {"cell": {"a": 5.449, "b": 5.621, "c": 9.441, "beta": 124.65}, "sites": [["Ca", "4e", 0.2328, 0.0581, 0.749], ["Pd", "2a", 0, 0, 0], ["Sn", "2d", 0.5, 0, 0.5], ["O", "4e", 0.1408, 0.2035, 0.4462], ["O", "4e", 0.2443, 0.7001, 0.4455], ["O", "4e", 0.3508, 0.0365, 0.2466]], "relaxed_in": "r²SCAN", "starting_structure": "a calculated one from the Alexandria database"}, "values": {"sites": {"Sn": {"isomer_shift_mm_per_s": 0.2, "quadrupole_splitting_mm_per_s": 0.18, "Vzz_1e21_V_per_m2": -2.13, "asymmetry": 0.31, "Vzz_axis": "at 34° to its shortest bond (to O)"}}}, "ground_state": {"method": "r²SCAN", "program": "dft", "energy_above_hull_meV_per_atom": 35, "magnetic_order": "none"}, "notes_on_the_results": {"notes": ["By Löwdin's projections, Sn's valence shell holds 0.80 s and 1.52 p electrons, of which the p orbital along the axis of Vzz holds 0.52 electrons, and the two across it 0.50 each on average. These counts move charge from anions to cations, so they compare only between sites with like neighbours, and to about 0.03 electron. In our tests an imbalance of under 0.2 electron followed the gradient poorly. In a few test crystals an s electron was worth about +3.6 mm/s of shift, and a p electron −0.4."]}, "run_times": {"this_property": ["r²SCAN single point with electric field gradients (20 atoms, 160 k-points): 9 s on 16 vCPUs (AMD EPYC).", "r²SCAN single point (20 atoms, 160 k-points): 15 s on 16 vCPUs (AMD EPYC).", "Together these used 6.4 vCPU-minutes."]}}